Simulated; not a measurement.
{"formula": "Y4Pd", "space_group": "I-42d", "property": "magnetic ground state among collinear orders", "method": {"name": "r²SCAN", "program": "dft", "known_error": "On metals with no moment on V to Ni or in an f shell in our tests, it told rightly whether a magnet has a net moment or is an antiferromagnet in 4 of 7, gave moments to 7 of 18 that have no magnetic order, and made weak magnets' moments several times too large. Its competing phases and elements may have used any of our builds. Put on one zero, their energies agreed within 0.13 meV per atom in nine of ten, but about one magnetic run in fifty ended in another state."}, "notes": ["The moments are spins alone, and a site's is that within a sphere whose radius is about 0.4 of its atom's shortest bond.", "The polarisation is averaged over about 0.1 eV."], "caution": "Some of these results are doubtful; see the notes after them.", "structure": {"cell": {"a": 8.78, "c": 7.907}, "sites": [["Y", "16e", 0.0345, 0.2015, 0.3439], ["Pd", "4a", 0, 0, 0]], "relaxed_in": "r²SCAN", "starting_structure": "a calculated one from the Alexandria database"}, "values": {"magnetic_order": "ferromagnetic", "kind_of_order_is_decided_in_this_method": false, "net_moment_μB_per_formula_unit": 1.96, "magnetisation_T": 0.15, "site_moments_μB": {"Y": 0.14, "Pd": 0.04}, "spin_polarisation_at_fermi_level_percent": 31, "list_of_orders": [{"order": "parallel spins", "energy_meV_per_magnetic_atom": 0}, {"order": "parallel spins with another filling of the orbitals", "energy_meV_per_magnetic_atom": 5.1}, {"order": "no moments", "energy_meV_per_magnetic_atom": 17.1}]}, "ground_state": {"method": "r²SCAN", "program": "dft", "energy_above_hull_meV_per_atom": 95}, "notes_on_the_results": {"notes": ["A rougher run with slight opposed spins ended close enough in energy to parallel spins that those may not be the lowest, so the kind of order isn't decided.", "By their coarse meshes of k-points, the list's energies can be several meV off.", "DFT often gives a metal weak moments that the real one lacks, so this one's may not be real.", "This is the lowest state found from eight collinear starts. The list's distances and energies, per Y, are from rougher runs with fewer k-points, on the structure relaxed from parallel spins. With the full k-points, and relaxed only where that promised a gain, the best other state lies 17.2 meV per Y higher. Most of the moment lies outside the spheres of the atoms that count as magnetic, so these energies aren't couplings between those atoms' spins. One rougher run, whose opposed spins are slight within the atomic spheres, ended 6.1 meV per Y above parallel spins, and isn't counted among the other states. So parallel spins may lead by less or not at all."]}}